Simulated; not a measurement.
{"formula": "Ti3O", "space_group": "P312", "property": "plasma frequency and Fermi velocity", "method": {"name": "r²SCAN", "program": "The DFT code and BoltzTraP2 26.3.1", "known_error": "In our tests on 28 metals, its plasma frequencies missed the measured ones by 13% in the median and were mostly too high, most of all in the magnets Fe and FeSn, at 1.7 and 2.6 times the measured."}, "notes": ["BoltzTraP2 interpolated the bands from 229 irreducible k-points. The sums over the Fermi surface are at 300 K, without spin–orbit coupling. The plasma frequency is Drude's, unscreened. All electrons are taken to have one mean free path λ, which isn't calculated. Correlations that make electrons heavier are left out.", "The remaining notes are on the crystal's structure and ground state.", "A real form can lie above another if it is made at high pressure or temperature. DFT can also misrank two forms, as r²SCAN puts rutile above anatase, and hcp Co above bcc."], "caution": "The crystal's structure or ground state is in some doubt; see the notes after the results.", "structure": {"cell": {"a": 5.131, "c": 14.221}, "sites": [["Ti", "6l", 0.0066, 0.3339, 0.9117], ["Ti", "6l", 0.3334, 0.0052, 0.5787], ["Ti", "6l", 0.3338, 0.0062, 0.2447], ["O", "1a", 0, 0, 0], ["O", "1c", "1/3", "2/3", 0], ["O", "2g", 0, 0, 0.3332], ["O", "2i", "2/3", "1/3", 0.3331]], "relaxed_in": "r²SCAN", "starting_structure": "a calculated one from the Materials Project"}, "values": {"plasma_frequency_eV": 1.5, "rms_fermi_velocity_1e5_m_per_s": 1.44, "resistivity_times_mean_free_path_1e-16_ohm_m2": 36.3, "lowest_plasma_frequency_eV": 1.23, "highest_plasma_frequency_eV": 1.94, "resistivity_times_mean_free_path_along_best_axis_1e-16_ohm_m2": 26.2, "resistivity_times_mean_free_path_along_worst_axis_1e-16_ohm_m2": 45.0}, "ground_state": {"method": "r²SCAN", "program": "dft", "energy_above_hull_meV_per_atom": 10, "magnetic_order": "none"}, "notes_on_the_results": {"notes": ["The plasma frequency is 1.23 eV in the ab plane and 1.94 along c, with a root mean square of 1.50.", "The resistivity times λ is 45.0 × 10⁻¹⁶ Ω m² in the ab plane and 26.2 along c, with a harmonic mean of 36.3.", "The remaining notes are on the crystal's structure and ground state.", "The crystal lies 10 meV per atom above another structure of this formula, one from our own calculations in space group Cmmm."]}, "run_times": {"this_property": ["r²SCAN single point with band energies, 5 runs (24 atoms, 147 k-points): from 23 s (bands at 40 k-points) to 90 s (bands at 320 k-points) on 16 vCPUs (AMD EPYC), summing to 4.8 min.", "BoltzTraP2, band interpolation and Boltzmann transport, 3 runs (24 atoms, 8 bands): from 2 s (40 irreducible k-points) to 3 s (229 irreducible k-points) on 4 vCPUs (Intel Xeon), summing to 7 s.", "Together these used 77 vCPU-minutes."]}}